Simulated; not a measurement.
{"formula": "KNaSO4", "space_group": "P3m1", "property": "Seebeck coefficient against doping and temperature", "of": {"carriers": "holes"}, "method": {"name": "Boltzmann equation at a constant relaxation time, on r²SCAN's bands with spin–orbit coupling", "program": "The DFT code and BoltzTraP2 26.3.1", "known_error": "In our only tests with gaps over 1 eV in r²SCAN, on three oxides and TiCoSb, whose gaps reach 2.2 eV, it fell short of all 14 measured coefficients, typically by a third."}, "notes": ["BoltzTraP2 interpolated the bands from 46 k-points that symmetry leaves distinct, and misses further points near the edges by about 2 meV.", "Each mass is that of one parabolic band with as many holes and the same conductivity or Seebeck coefficient.", "The values without an axis are for grains of all orientations side by side.", "While one sign of carrier conducts, the coefficient depends on how the relaxation time changes with energy, and not on its length. The second set of values has scattering in proportion to the density of states, which in doped crystals missed measurements by more, nearly always falling short, and sometimes had the wrong sign.", "Doping only moves the Fermi level in the static crystal's bands, which is crude at 10²¹ per cm³. Phonon drag and polarons are left out, and whether the crystal can be so doped or so heated isn't calculated.", "The remaining notes are on the crystal's structure and ground state.", "The gap in r²SCAN is typically 20 to 30% too narrow, by our tests."], "caution": "Some of these results are doubtful; see the notes after them.", "values": {"net_doping_per_cm3": [1e+18, 1e+19, 1e+20, 1e+21], "seebeck_coefficient_microvolt_per_K": {"300 K": [813, 615, 416, 216], "600 K": [862, 664, 465, 266], "900 K": [893, 695, 496, 298]}, "seebeck_coefficient_with_scattering_by_density_of_states_microvolt_per_K": {"300 K": [801, 603, 405, 206], "600 K": [853, 655, 456, 258], "900 K": [888, 690, 491, 293]}, "seebeck_coefficient_by_axis_microvolt_per_K": {"a": {"300 K": [813, 615, 416, 217], "600 K": [866, 668, 469, 271], "900 K": [900, 702, 503, 305]}, "c": {"300 K": [813, 614, 416, 215], "600 K": [854, 656, 457, 257], "900 K": [878, 680, 482, 282]}}, "conductivity_over_relaxation_time_1e18_per_ohm_m_s": {"300 K": [0.004, 0.04, 0.4, 3.8], "600 K": [0.0027, 0.026, 0.26, 2.5], "900 K": [0.002, 0.02, 0.2, 1.9]}, "conductivity_over_relaxation_time_by_axis_1e18_per_ohm_m_s": {"a": {"300 K": [0.0039, 0.039, 0.39, 3.7], "600 K": [0.0026, 0.026, 0.26, 2.5], "900 K": [0.002, 0.02, 0.2, 1.9]}, "c": {"300 K": [0.0042, 0.042, 0.42, 4.0], "600 K": [0.0027, 0.027, 0.27, 2.6], "900 K": [0.0019, 0.019, 0.19, 1.8]}}, "fermi_level_below_the_valence_band_top_eV": {"300 K": [-0.2, -0.14, -0.08, -0.02], "600 K": [-0.44, -0.32, -0.2, -0.08], "900 K": [-0.7, -0.52, -0.34, -0.16]}, "conductivity_mass_in_electron_masses": {"300 K": [7.0, 7.0, 7.1, 7.4], "600 K": [11, 11, 11, 11], "900 K": [14, 14, 14, 15]}, "seebeck_mass_in_electron_masses": {"300 K": [12, 12, 12, 11], "600 K": [8.7, 8.7, 8.6, 8.4], "900 K": [7.4, 7.4, 7.3, 7.2]}, "highest_power_factor_over_relaxation_time_1e10_W_per_m_K2_s": {"300 K": 18, "600 K": 18, "900 K": 17}, "doping_at_that_power_factor_per_cm3": {"300 K": 1e+21, "600 K": 1e+21, "900 K": 1e+21}, "seebeck_coefficient_at_that_power_factor_microvolt_per_K": {"300 K": 216, "600 K": 266, "900 K": 298}, "gap_of_these_bands_eV": 6.01}, "structure": {"cell": {"a": 5.581, "c": 7.16}, "sites": [["K", "1a", 0, 0, 0], ["K", "1b", "1/3", "2/3", 0.3328], ["Na", "1a", 0, 0, 0.4988], ["Na", "1c", "2/3", "1/3", 0.7011], ["S", "1b", "1/3", "2/3", 0.7718], ["S", "1c", "2/3", "1/3", 0.2258], ["O", "1b", "1/3", "2/3", 0.9756], ["O", "1c", "2/3", "1/3", 0.0205], ["O", "3d", 0.1891, 0.8109, 0.6981], ["O", "3d", 0.8107, 0.1893, 0.2984]], "relaxed_in": "r²SCAN", "starting_structure": "a calculated one from the Materials Project"}, "ground_state": {"method": "r²SCAN", "program": "dft", "energy_above_hull_meV_per_atom": 14, "magnetic_order": "none"}, "notes_on_the_results": {"notes": ["The holes are so heavy that they may hop rather than move in bands, which the calculation assumes.", "The bands have a gap of 6.01 eV, against a gap of 6.01 eV without spin–orbit coupling.", "Within 0.3 eV of their top, the valence bands have maxima at A (one valley, shared by 2 bands), at A (one valley, 0.05 eV lower), at Γ (one valley, shared by 3 bands, 0.17 eV lower) and at K (2 valleys, 0.18 eV lower). Valleys with a barrier of under 15 meV between them count as one.", "The highest power factor is sought among the dopings of 10¹⁷ to 10²¹ per cm³ that give the coefficient the carriers' own sign, and leave the Fermi level within 0.5 eV of the gap. At 300, 600 and 900 K it is still rising at one of those limits."]}, "run_times": {"this_property": ["r²SCAN+SOC single point with band energies, 3 runs (14 atoms, 4×4×4 k-mesh): from 9 s (bands at 3 k-points) to 24 s (bands at 48 k-points) on 16 vCPUs (AMD EPYC), summing to 47 s.", "BoltzTraP2, band interpolation and Boltzmann transport (14 atoms, 14 bands, 46 irreducible k-points): 6 s on 4 vCPUs (AMD EPYC).", "BoltzTraP2, band interpolation and search for valleys (14 atoms, 14 bands, 46 irreducible k-points): 3 s on 4 vCPUs (AMD EPYC).", "Together these used 13 vCPU-minutes."]}}